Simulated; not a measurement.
{"formula": "ZrTi7N8", "space_group": "Fm-3m", "property": "surface energy and work function", "of": {"face": "(1 1 0)", "terminations": ["Ti4N4, with ZrTi3N4 at 1.51 Å beneath it as cut", "ZrTi3N4, with Ti4N4 at 1.51 Å beneath it as cut"]}, "method": {"name": "r²SCAN on a slab", "program": "dft", "known_error": "In our r²SCAN tests, work functions were 0.2 eV too low on average and up to 0.7 (37 faces of 16 crystals), and five elements' mean surface energies within 21% of measurement; compounds' are untested."}, "notes": ["The surface stress is rough: in our test on one face of a metal, it went from 0.8 to 1.9 N/m with the mesh and the thickness.", "The slab's two sides differ, so its energy and stress are their means, and any pair of numbers is in the order of the terminations.", "The slab is bare and stoichiometric. A learned potential (PET-OMat) chose its cut and starting positions, from which r²SCAN relaxed it, with its middle held. A reconstruction may have been missed, and no other thickness was tried."], "structure": {"cell": {"a": 8.569}, "sites": [["Zr", "4a", 0, 0, 0], ["Ti", "4b", 0.5, 0.5, 0.5], ["Ti", "24d", 0, 0.25, 0.25], ["N", "8c", 0.25, 0.25, 0.25], ["N", "24e", 0.2561, 0, 0]], "relaxed_in": "r²SCAN", "starting_structure": "an ordered model of a disordered alloy, made by putting other elements into a structure from the Materials Project or the Crystallography Open Database and relaxing it with the learned potential PET-OMat", "slab": {"atoms": 64, "thickness_A": 12.1, "surface_cell": {"a": 6.06, "b": 8.57, "gamma": 90.0}}}, "values": {"mean_surface_energy_J_per_m2": 2.89, "work_function_eV": [3.07, 2.83], "mean_tensile_surface_stress_averaged_over_directions_N_per_m": 1.1, "outer_atoms_move_out_from_slab_middle_A": [{"N": -0.03, "Ti": -0.2}, {"Ti": -0.2, "Zr": 0.0, "N": -0.06}]}, "ground_state": {"method": "r²SCAN", "program": "dft", "energy_above_hull_meV_per_atom": 33, "magnetic_order": "none"}, "notes_on_the_results": {"notes": ["The cut breaks 34.7 Ti–Ti (3.03 Å), 27.0 Ti–N (2.09 to 2.14 Å), 11.6 Zr–Ti (3.03 Å) and 3.9 Zr–N (2.19 Å) bonds per nm², for the two new faces together.", "Another cut of this face gives 2.92 J/m²."]}, "run_times": {"this_property": ["The learned potential PET-OMat, first guess at the structure, which DFT may not use (16 atoms): 7 s on 4 vCPUs (Intel Xeon).", "The learned potential PET-OMat, screening and relaxations of candidate slabs, 4 runs: from 39 s (at most 112 atoms, 1 face) to 1.8 min (at most 112 atoms, 7 faces) on 16 vCPUs, summing to 4.5 min.", "r²SCAN relaxation in a fixed cell, 4 runs (cell with vacuum): from 30 s (48 atoms, 36 k-points, 5 steps) to 86 s (64 atoms, 30 k-points, 6 steps) on 16 vCPUs (AMD EPYC), summing to 4.1 min.", "r²SCAN single point, 4 runs (cell with vacuum): from 26 s to 1.9 min (both of those: 48 atoms, 81 k-points) on 16 vCPUs (AMD EPYC), summing to 4.4 min.", "r²SCAN single point, 3 runs (16 atoms): from 80 s (1,134 k-points) to 3.0 min (1,386 k-points) on 4 vCPUs (AMD EPYC), summing to 5.8 min.", "Together these used 3.9 vCPU-hours.", "These runs were for 4 cuts of its faces together."]}}